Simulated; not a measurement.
{"formula": "AgBiVO5", "space_group": "C2/c", "property": "plasma frequency and Fermi velocity", "method": {"name": "r²SCAN", "program": "The DFT code and BoltzTraP2 26.3.1", "known_error": "In our tests on 28 metals, its plasma frequencies missed the measured ones by 13% in the median and were mostly too high, most of all in the magnets Fe and FeSn, at 1.7 and 2.6 times the measured."}, "notes": ["The remaining notes are on the crystal's structure and ground state.", "r²SCAN puts Cu's and Ag's filled d levels too high, so such a compound's gap is typically 0.8 to 1.5 eV too narrow, and can close."], "caution": "Some of these results are doubtful; see the notes after them.", "values": {"plasma_frequency_eV": null, "rms_fermi_velocity_1e5_m_per_s": null, "resistivity_times_mean_free_path_1e-16_ohm_m2": null}, "structure": {"cell": {"a": 7.368, "b": 9.109, "c": 7.863, "beta": 114.2}, "sites": [["Ag", "4e", 0, 0.3321, 0.25], ["Bi", "4a", 0, 0, 0], ["V", "4e", 0, 0.6707, 0.25], ["O", "4e", 0, 0.0872, 0.25], ["O", "8f", 0.1045, 0.2198, 0.6369], ["O", "8f", 0.1781, 0.4392, 0.9107]], "relaxed_in": "r²SCAN", "starting_structure": "a calculated one from the Alexandria database"}, "ground_state": {"method": "r²SCAN", "program": "dft", "energy_above_hull_meV_per_atom": 88, "magnetic_order": "none"}, "notes_on_the_results": {"notes": ["BoltzTraP2 interpolated the bands from 15019 irreducible k-points. The sums over the Fermi surface are at 300 K, without spin–orbit coupling. The plasma frequency is Drude's, unscreened. All electrons are taken to have one mean free path λ, which isn't calculated. Correlations that make electrons heavier are left out. The figures below failed a check, so they are only a guide, and aren't given as values.", "The plasma frequency is 1.98 eV along c, 0.25 normal to the bc plane and 0.25 along b, with a root mean square of 1.16. The root-mean-square velocity is 3.77 × 10⁵ m/s. On their own k-mesh, these sums have 0.055 states per eV and atom at the Fermi level.", "The resistivity times λ is 55.9 × 10⁻¹⁶ Ω m² along c, 1600 along b and 1900 normal to the bc plane, with a harmonic mean of 158. A product of over 999 isn't given as a value, since it is only rough, and the k-mesh's noise can make it far too low.", "These figures aren't settled: between the two densest k-meshes that were used, the lowest, the middle and the highest plasma frequency differ by 0.08, 0.01 and 0.14 eV, and their root mean square by 6%.", "The remaining notes are on the crystal's structure and ground state.", "The crystal's relaxation moved far from the starting structure."]}, "run_times": {"this_property": ["r²SCAN single point with band energies, 28 runs (16 atoms, 180 k-points): from 13 s (bands at 107 k-points) to 1.8 min (bands at 1,116 k-points) on 16 vCPUs, summing to 21 min.", "BoltzTraP2, band interpolation and Boltzmann transport, 4 runs (16 atoms, 2 bands): from 2 s (270 irreducible k-points) to 16 s (2,037 irreducible k-points) on 4 vCPUs (Intel Xeon), summing to 24 s.", "BoltzTraP2, band interpolation and Boltzmann transport, 2 runs (16 atoms, 2 bands): 1.7 min (5,578 irreducible k-points) and 13 min (15,019 irreducible k-points) on 32 vCPUs.", "Together these used 13 vCPU-hours."]}}